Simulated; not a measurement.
{"title": "First ligand exchange, on β-Si₃N₄(0001) with 6.0 NH₂ and 6.0 NH per nm²: SiH₃Me binds at N–H and loses H as H₂", "sort": "first ligand exchange", "process": "Steps of this sort occur in a precursor's half-cycle of atomic layer deposition. These molecules and this surface are one of many combinations that were calculated for comparison, and need not be a working process.", "equation": "N–H* + SiH₃Me → N–SiH₂Me* + H₂", "notation": "A star marks what is bound to the surface. Me is methyl.", "surface": "β-Si₃N₄(0001) with 6.0 NH₂ and 6.0 NH per nm²", "molecules": ["SiH₃Me, methylsilane", "H₂, hydrogen"], "series": [{"series": "on several surfaces: SiH₃Me binds at X–H and loses H as H₂", "what_changes": "the surface", "here": "β-Si₃N₄(0001) with 6.0 NH₂ and 6.0 NH per nm²"}, {"series": "on β-Si₃N₄(0001) with 6.0 NH₂ and 6.0 NH per nm²: SiMeL₃ binds at N–H and loses L as HL", "what_changes": "the ligand L", "here": "H"}, {"series": "on β-Si₃N₄(0001) with 6.0 NH₂ and 6.0 NH per nm²: a precursor of Si binds at N–H and loses H as H₂", "what_changes": "the rest of the precursor", "here": "SiH₃Me"}], "method": {"slab": "The slab was cut from the bulk crystal, with five atomic planes. Its lowest layers are held at the bulk's places, and their cut bonds are capped with H. Its top was annealed with the learned potential PET-MAD-S 1.6, and r²SCAN+rVV10 then chose among several forms. The cell has r²SCAN+rVV10's own lattice constants. The crystal's own narrow channels run straight through the slab, to its held back. For this record DFT relaxed all but the 60 held atoms of the slab's 159 (Si₄₅N₆₉H₄₅), in a periodic cell of 13.16 by 13.16 Å at 120° (1.50 nm²) that is 27.5 Å high. Any DFT that went into making the slab beforehand, as for its lattice constants, was done in our DFT code, another plane-wave PAW code.", "dft": "Plane-wave PAW DFT in VASP 6.6.1, with a cutoff of 500 eV, the Γ point alone, Gaussian smearing of 0.01 eV and a dipole correction. Each gas is one molecule in a box, at the same cutoff. The PAW datasets are VASP's C_GW_new, H_GW, N_GW_new and Si, whose projectors are applied in real space on slabs. Structures were converged on r²SCAN+rVV10's own forces, to 0.03 eV/Å unless a doubt says otherwise, by our optimiser, in which a learned potential only chooses the next point. Each energy is then a single point from a fresh start, with its total moment held at a whole number. Where a closed shell on a slab had orbitals that polarise easily, or a narrow gap, a start with opposed moments was tried too, and a triplet if that won, if the gap was narrow or, in r²SCAN+rVV10, if one atom had filled and empty levels close together. A molecule with a small gap was tried at other total moments. Other methods began from r²SCAN+rVV10's moments, and on a slab kept an open shell's total. The lowest state is given, and that search can miss a lower one. The values in HSE06-D3(BJ), rev-vdW-DF2 and RPBE are such single points on r²SCAN+rVV10's structures, and not those methods' own minima or saddles. RPBE has no dispersion term, so can put a state that dispersion binds, as it does a large adsorbed molecule, far too high. Short launches in RPBE start each run, seed its spins, and print the charges of r²SCAN+rVV10's orbitals, which they then hold still. Their energies and forces, of which VASP can warn, aren't used.", "search": "Paths were searched with the potential PET-MAD (PET-MAD-S 1.6, learned from r²SCAN without spin), with D3(BJ) added. From 8 choices of reacting atoms it relaxed 224 poses with the bonds half made, tried to climb from 32 of them to saddles, and drove the bonds from 20 other starts, and found 43 paths, repeats included. The choices were of these sorts: at an NH₂ bonded to one Si, with that group's own hydrogen; at an NH bonded to two Si, with that group's own hydrogen; at an NH₂ bonded to one Si, whose proton is passed on by an NH bonded to two Si; at an NH bonded to two Si, whose proton is passed on by an NH₂ bonded to one Si. A second learned potential made 172 further searches for saddles and relaxed 200 poses of the adsorbed gas. 8 of the lowest paths were then tried in DFT. The record gives one that runs downhill from the gas if there is one, and otherwise the lowest, preferring those without side reactions. Each saddle has a negative curvature in DFT, and was followed down on both sides. A lower path, or another reaction altogether, may exist. Any barrier between the gas and the path's start wasn't searched for in DFT.", "clusters": "A value “on a cluster” is the slab's in HSE06-D3(BJ), plus the named method's less HSE06-D3(BJ)'s on CH11NSi2, which is cut from each structure around the reacting atoms, with H on its 3 cut bonds. A gas is its own cluster. Those runs are PySCF's, all-electron and scalar-relativistic (X2C), with density fitting and no counterpoise correction. The functionals are in x2c-TZVPPall with added diffuse functions, and the VV10 and rVV10 terms are evaluated on densities that were converged without them. CCSD(T) is on restricted Hartree–Fock orbitals in x2c-TZVPPall, with a frozen core, and without the empty natural orbitals that MP2 and HSE06 hardly fill. MP2 adds those orbitals and the step to x2c-QZVPPall with diffuse functions, without extrapolating. Whatever the cluster leaves out, such as most of a molecule's binding by dispersion, stays the hybrid's. As a test of the cut, the change from r²SCAN+rVV10 to HSE06-D3(BJ) in the barrier differs by 0.07 eV between cluster and slab, or 5% of that value. In six other cases, ωB97M-V's values on a cluster lay a mean 0.07 eV (6%) from its values on the whole slab in our DFT code, mostly binding more, and 0.19 eV (25%) for one adsorption.", "zero_point_terms": "They are harmonic, from the vibrations of 12 atoms at and around the reacting bonds, with all the others held. Each is for r²SCAN+rVV10's own states, and needn't suit a method whose value is between others. DFT's are from central differences of 0.03 Å, which soften the turning of an X–H, so that a free H₂'s or HF's reads up to about 200i cm⁻¹. "}, "known_errors": ["This sort of step missed our check against measurements. Against 4 measured apparent activation energies, of silanes with silica's OH and of water with Al–CH₃, with zero-point terms added, r²SCAN+rVV10 was off by 0.27 eV on average (31% of their mean size), and too low in 2. On the same structures the error was 0.26 eV (30%) in HSE06-D3(BJ), 0.28 eV (33%) in rev-vdW-DF2, 0.48 eV (56%) in RPBE. Of 5 differences over 0.3 eV between those cases, r²SCAN+rVV10 had the right sign in 3, and was off by 0.45 eV (55%) on average. One reference was measured in supercritical CO₂, and one is our slope through two measured rates. No barrier of a metal precursor, or on a nitride, was checked. As a rough test of energies, one molecule's ligand exchanges in r²SCAN+rVV10 released this share of a whole cycle's measured heat, which includes the film's condensation: 72% for Al₂O₃. These checks, and any counts of repeated searches, are from calculations in our DFT code, another code. On our DFT code's structures for 81 cases, VASP's barriers and energies differed from that code's by a mean 0.016 eV in r²SCAN+rVV10 (1.4% of their mean size), by 0.009 eV or less in HSE06-D3(BJ) and RPBE (under 1%), and by 0.031 eV in rev-vdW-DF2 (3%). In the 38 quickest of 64 cases that were repeated whole, r²SCAN+rVV10's values differed by a median 0.013 eV (1%). But three of those searches ended with another path or site, and had values up to fourfold, or 1.5 eV, apart.", "In 97 random steps of this kind, searched with one potential, a second search with twice the tries found a path more than 0.1 eV lower, or one with no barrier, in 16, where barriers averaged 0.9 eV. Three slower ones hadn't ended, and neither search can find a mechanism that wasn't among its routes.", "In our DFT code, a finer k-mesh moved barriers and reaction energies by under 0.01 eV on average (under 1%), and by 0.17 eV at most.", "Energies are electronic ones, extrapolated to no smearing, with no zero-point, thermal or entropy terms and no spin–orbit coupling. They hold for this slab and coverage, and the slab's size wasn't varied for this case."], "reacting_bonds": {"site_and_mechanism": "at an NH₂ bonded to one Si, with that group's own hydrogen", "bonds_to_form": ["H137–H161", "Si160–N134"], "bonds_to_break": ["N134–H137", "Si160–H161"]}, "outcome": "One saddle was found on the path.", "values": [{"quantity": "barrier", "definition": "The energy of the saddle less that of the adsorbed complex. The path itself starts 0.06 eV above the latter, and no barrier between those two was calculated.", "eV": {"r²SCAN+rVV10": 1.46, "CCSD(T) on a cluster": 1.61, "HSE06-D3(BJ)": 1.43, "rev-vdW-DF2": 1.44, "RPBE": 1.72, "ωB97M-V on a cluster": 1.55}, "agreement": "The slab's 3 methods with dispersion span 0.03 eV, or 2% of r²SCAN+rVV10's value.", "zero_point_term_to_add_eV": {"r²SCAN+rVV10": -0.11}}, {"quantity": "saddle's energy from the gas", "definition": "The energy of the saddle less that of the reactants apart. It's negative where the saddle lies below the gas's level.", "eV": {"r²SCAN+rVV10": 1.16, "CCSD(T) on a cluster": 1.28, "HSE06-D3(BJ)": 1.07, "rev-vdW-DF2": 1.16, "RPBE": 1.85, "ωB97M-V on a cluster": 1.22}, "agreement": "The slab's 3 methods with dispersion agree on the sign, and span 0.09 eV, or 8% of r²SCAN+rVV10's value. RPBE, without dispersion, has the same sign as r²SCAN+rVV10.", "zero_point_term_to_add_eV": {"r²SCAN+rVV10": -0.1}}, {"quantity": "reverse barrier", "definition": "The energy of the saddle less that of the path's end.", "eV": {"r²SCAN+rVV10": 1.85, "CCSD(T) on a cluster": 2.09, "HSE06-D3(BJ)": 1.82, "rev-vdW-DF2": 1.86, "RPBE": 2.02, "ωB97M-V on a cluster": 2.0}, "agreement": "The slab's 3 methods with dispersion span 0.04 eV, or 2% of r²SCAN+rVV10's value.", "zero_point_term_to_add_eV": {"r²SCAN+rVV10": 0.06}}, {"quantity": "largest rise", "definition": "Each method's own largest rise from one state to a later one, between the reactants and the products, among the states that it calculated. In r²SCAN+rVV10 it's from the adsorbed complex to the saddle.", "eV": {"r²SCAN+rVV10": 1.46, "CCSD(T) on a cluster": 1.61, "HSE06-D3(BJ)": 1.43, "rev-vdW-DF2": 1.44, "RPBE": 1.85, "ωB97M-V on a cluster": 1.55}, "agreement": "The slab's 3 methods with dispersion span 0.03 eV, or 2% of r²SCAN+rVV10's value.", "zero_point_term_to_add_eV": {"r²SCAN+rVV10": -0.11}}, {"quantity": "adsorption energy", "definition": "The energy of the adsorbed complex less that of the reactants apart. It's negative where the gas binds, before it reacts. Only places near the reacting sites were searched.", "eV": {"r²SCAN+rVV10": -0.3, "CCSD(T) on a cluster": -0.33, "HSE06-D3(BJ)": -0.35, "rev-vdW-DF2": -0.29, "RPBE": 0.13, "ωB97M-V on a cluster": -0.33}, "agreement": "The slab's 3 methods with dispersion agree on the sign, and span 0.06 eV, or 20% of r²SCAN+rVV10's value. RPBE, without dispersion, has the opposite sign to r²SCAN+rVV10.", "zero_point_term_to_add_eV": {"r²SCAN+rVV10": 0.02}}, {"quantity": "reaction energy", "definition": "The energy of the products apart less that of the reactants apart. It's negative where the step releases energy. The surface after was relaxed from this path's end, and may not be in its lowest form.", "eV": {"r²SCAN+rVV10": -0.68, "CCSD(T) on a cluster": -0.78, "HSE06-D3(BJ)": -0.71, "rev-vdW-DF2": -0.67, "RPBE": -0.19, "ωB97M-V on a cluster": -0.75}, "agreement": "The slab's 3 methods with dispersion agree on the sign, and span 0.04 eV, or 6% of r²SCAN+rVV10's value. RPBE, without dispersion, has the same sign as r²SCAN+rVV10.", "zero_point_term_to_add_eV": {"r²SCAN+rVV10": -0.19}}, {"quantity": "reaction energy before anything leaves", "definition": "The energy of the path's end less that of the reactants apart.", "eV": {"r²SCAN+rVV10": -0.7, "CCSD(T) on a cluster": -0.81, "HSE06-D3(BJ)": -0.75, "rev-vdW-DF2": -0.7, "RPBE": -0.17, "ωB97M-V on a cluster": -0.78}, "agreement": "The slab's 3 methods with dispersion agree on the sign, and span 0.05 eV, or 7% of r²SCAN+rVV10's value. RPBE, without dispersion, has the same sign as r²SCAN+rVV10.", "zero_point_term_to_add_eV": {"r²SCAN+rVV10": -0.16}}, {"quantity": "desorption energy of what leaves", "definition": "The energy of the products apart less that of the path's end. It includes the surface's relaxation afterwards, and no barrier to it was searched for.", "eV": {"r²SCAN+rVV10": 0.02, "CCSD(T) on a cluster": 0.03, "HSE06-D3(BJ)": 0.04, "rev-vdW-DF2": 0.03, "RPBE": -0.02, "ωB97M-V on a cluster": 0.03}, "agreement": "The slab's 3 methods with dispersion agree on the sign, and span 0.02 eV.", "zero_point_term_to_add_eV": {"r²SCAN+rVV10": -0.03}}], "rate_constants": {"about": "log₁₀ of rates in s⁻¹ over one saddle at one site, by harmonic transition-state theory. Each takes its method's energies, and r²SCAN+rVV10's quantum vibrations of the atoms that the zero-point terms cover, with those under 50 cm⁻¹ raised to that. The spread is that of the methods with dispersion. It isn't the whole error, since tunnelling, other paths, anharmonic motion and the other atoms' entropy are left out. None is given where a barrier is too low for the theory, or from a molecule that the method binds by under 3kT. They haven't been checked against measurements, and aren't rates of growth or etching.", "tables": [{"of": "From the gas over the saddle. It's for a free site and an ideal gas at 1 Torr, and holds while adsorbed molecules mostly desorb again. None is given where they would mostly fill the site.", "rates": [{"celsius": 100, "log10_per_second": {"r²SCAN+rVV10": -12.8, "CCSD(T) on a cluster": -14.5, "HSE06-D3(BJ)": -11.7, "rev-vdW-DF2": -12.8, "RPBE": -22.2, "ωB97M-V on a cluster": -13.7}, "spread_in_decades": 2.8}, {"celsius": 200, "log10_per_second": {"r²SCAN+rVV10": -9.7, "CCSD(T) on a cluster": -11.0, "HSE06-D3(BJ)": -8.8, "rev-vdW-DF2": -9.7, "RPBE": -17.1, "ωB97M-V on a cluster": -10.4}, "spread_in_decades": 2.2}, {"celsius": 300, "log10_per_second": {"r²SCAN+rVV10": -7.7, "CCSD(T) on a cluster": -8.8, "HSE06-D3(BJ)": -6.9, "rev-vdW-DF2": -7.6, "RPBE": -13.8, "ωB97M-V on a cluster": -8.2}, "spread_in_decades": 1.9}, {"celsius": 400, "log10_per_second": {"r²SCAN+rVV10": -6.2, "CCSD(T) on a cluster": -7.1, "HSE06-D3(BJ)": -5.6, "rev-vdW-DF2": -6.2, "RPBE": -11.4, "ωB97M-V on a cluster": -6.7}, "spread_in_decades": 1.5}]}, {"of": "From the adsorbed complex over the saddle. The molecule can desorb instead, so this doesn't rank gases by how readily they react.", "rates": [{"celsius": 100, "log10_per_second": {"r²SCAN+rVV10": -6.8, "CCSD(T) on a cluster": -8.8, "HSE06-D3(BJ)": -6.3, "rev-vdW-DF2": -6.5, "RPBE": null, "ωB97M-V on a cluster": -8.0}, "spread_in_decades": 2.5}, {"celsius": 200, "log10_per_second": {"r²SCAN+rVV10": -3.0, "CCSD(T) on a cluster": -4.6, "HSE06-D3(BJ)": -2.6, "rev-vdW-DF2": -2.8, "RPBE": null, "ωB97M-V on a cluster": -4.0}, "spread_in_decades": 2.0}, {"celsius": 300, "log10_per_second": {"r²SCAN+rVV10": -0.6, "CCSD(T) on a cluster": -1.9, "HSE06-D3(BJ)": -0.3, "rev-vdW-DF2": -0.4, "RPBE": null, "ωB97M-V on a cluster": -1.3}, "spread_in_decades": 1.6}, {"celsius": 400, "log10_per_second": {"r²SCAN+rVV10": 1.2, "CCSD(T) on a cluster": 0.0, "HSE06-D3(BJ)": 1.4, "rev-vdW-DF2": 1.3, "RPBE": null, "ωB97M-V on a cluster": 0.5}, "spread_in_decades": 1.4}]}]}, "notes": ["A separate search over sites and conformers found no product of this equation alone that lies more than 0.05 eV below this path's.", "HSE06-D3(BJ)'s exact exchange is on VASP's coarser grid (PRECFOCK = Fast). "], "states": {"about": "All of these are r²SCAN+rVV10's, unless a key names another method. An atom's number is its place in the cell, and a bonded neighbour is any atom within about 1.3 times the sum of the covalent radii, which at a saddle can be a mere contact. Energies count from the surface before the step, with any arriving gas far away. An imaginary wavenumber is from DFT's curvature along a direction that the optimiser's model gave, so its size is roughly a lower limit. Stiff vibrations are the harmonic ones above 1300 cm⁻¹, of the atoms around the reacting bonds alone. A slab's gap and edges are those of the whole thin slab at its k-points, surface states and underside included, so they aren't the material's own. Where a molecule has no bound empty level, its LUMO is a state of its box. The dipole is the whole cell's, and is positive where its positive end is on top. Bader's charges are from VASP's smooth valence density, in basins that critic2 found, and in tests lay up to 0.23 e from those of our DFT code (about 6% of Si's, and 10% of H's). ", "in_order": [{"state": "the surface before the step", "is": "a minimum", "lengths_Å": {"N134–H137": 1.01}, "stiff_vibrations_per_cm": [1526, 3502, 3602], "bonded_neighbours_Å": {"N134": "H140 1.01, H137 1.01, Si86 1.73", "H137": "N134 1.01"}, "bader_charges_e": {"N134": -1.65, "H137": 0.41}, "gap_eV": {"r²SCAN+rVV10": 3.7, "HSE06-D3(BJ)": 4.14}, "band_edges_from_the_vacuum_eV": {"r²SCAN+rVV10": {"highest_filled": -4.24, "lowest_empty": -0.54}, "HSE06-D3(BJ)": {"highest_filled": -4.87, "lowest_empty": -0.73}}, "dipole_e_Å": 0.75}, {"state": "the arriving gas", "is": "a molecule of SiCH₆", "lengths_Å": {"Si160–H161": 1.48}, "stiff_vibrations_per_cm": [1450, 1450, 2213, 2215, 2215, 3028, 3112, 3113], "bonded_neighbours_Å": {"Si160": "H163 1.48, H161 1.48, H162 1.48, C164 1.87", "H161": "Si160 1.48"}, "bader_charges_e": {"Si160": 2.63, "H161": -0.66}, "homo_lumo_gap_eV": {"r²SCAN+rVV10": 8.03, "HSE06-D3(BJ)": 8.33}}, {"state": "the adsorbed complex", "is": "a minimum off the path, the lowest that was found with the gas whole, which may lie at another site", "energy_eV": -0.3, "lengths_Å": {"Si160–H161": 1.49, "H161–H155": 2.25, "Si160–H155": 3.2}, "bonded_neighbours_Å": {"H155": "N152 1.01", "Si160": "H162 1.49, H163 1.49, H161 1.49, C164 1.86", "H161": "Si160 1.49"}, "bader_charges_e": {"H155": 0.43, "Si160": 2.63, "H161": -0.66, "sum over the atoms from the gas": 0.0}, "gap_eV": {"r²SCAN+rVV10": 3.72, "HSE06-D3(BJ)": 4.15}, "dipole_e_Å": 0.66}, {"state": "the path's start", "is": "a minimum", "energy_eV": -0.24, "lengths_Å": {"H137–H161": 2.24, "Si160–N134": 3.9, "N134–H137": 1.01, "Si160–H161": 1.49}}, {"state": "the saddle", "is": "a saddle", "energy_eV": 1.16, "lengths_Å": {"H137–H161": 1.26, "Si160–N134": 1.83, "N134–H137": 1.15, "Si160–H161": 2.05}, "angles_deg": {"N134–H137–H161": 140, "Si160–H161–H137": 69, "H137–N134–Si160": 80, "H161–Si160–N134": 71}, "imaginary_wavenumber_per_cm": 920, "bonded_neighbours_Å": {"N134": "H140 1.03, H137 1.15, Si86 1.78, Si160 1.83", "H137": "N134 1.15", "Si160": "H162 1.48, H163 1.52, N134 1.83, C164 1.87", "H161": "none"}, "bader_charges_e": {"N134": -1.89, "H137": 0.42, "Si160": 2.73, "H161": -0.57}, "gap_eV": {"r²SCAN+rVV10": 4.04, "HSE06-D3(BJ)": 4.36}, "dipole_e_Å": 0.31}, {"state": "the path's end", "is": "a minimum", "energy_eV": -0.7, "lengths_Å": {"H137–H161": 0.74, "Si160–N134": 1.71, "N134–H137": 4.33, "Si160–H161": 4.07}, "bonded_neighbours_Å": {"N134": "H140 1.02, Si160 1.71, Si86 1.73", "H137": "H161 0.74", "Si160": "H162 1.49, H163 1.50, N134 1.71, C164 1.86", "H161": "H137 0.74"}, "bader_charges_e": {"N134": -2.04, "H137": 0.03, "Si160": 2.79, "H161": -0.03}, "gap_eV": {"r²SCAN+rVV10": 3.9, "HSE06-D3(BJ)": 4.32}, "dipole_e_Å": 0.59}, {"state": "the surface after the step", "is": "a minimum", "lengths_Å": {"Si160–N134": 1.71}, "stiff_vibrations_per_cm": [1443, 1445, 2138, 2159, 3016, 3094, 3110, 3376], "bonded_neighbours_Å": {"N134": "H140 1.02, Si160 1.71, Si86 1.72", "Si160": "H162 1.49, H163 1.49, N134 1.71, C164 1.86"}, "bader_charges_e": {"N134": -2.05, "Si160": 2.79}, "gap_eV": {"r²SCAN+rVV10": 3.85, "HSE06-D3(BJ)": 4.27}, "band_edges_from_the_vacuum_eV": {"r²SCAN+rVV10": {"highest_filled": -4.45, "lowest_empty": -0.59}, "HSE06-D3(BJ)": {"highest_filled": -5.06, "lowest_empty": -0.78}}, "dipole_e_Å": 0.58}, {"state": "the leaving gas", "is": "a molecule of H₂", "lengths_Å": {"H137–H161": 0.74}, "stiff_vibrations_per_cm": [4381], "bonded_neighbours_Å": {"H137": "H161 0.74", "H161": "H137 0.74"}, "bader_charges_e": {"H137": 0.02, "H161": -0.02}, "homo_lumo_gap_eV": {"r²SCAN+rVV10": 10.86, "HSE06-D3(BJ)": 11.46}}]}, "structures": {"about": "Positions in Å of the reacting groups and the atoms that hold them, with the vacuum along +z. The slab is periodic in its plane, so two bonded atoms may be printed a cell apart. The minima and saddles are r²SCAN+rVV10's.", "the path's start": "Si86 1.54 9.81 13.02; N134 2.12 8.97 14.41; H137 2.08 9.50 15.28; H140 1.84 8.01 14.54; Si160 -0.02 10.10 17.47; H161 1.20 10.74 16.91; H162 -0.11 10.50 18.90; H163 -1.19 10.65 16.75; C164 0.07 8.24 17.31; H165 0.98 7.85 17.77; H166 -0.79 7.77 17.81; H167 0.05 7.93 16.26", "the saddle": "Si86 1.52 9.84 12.97; N134 1.96 8.91 14.42; H137 3.05 9.02 14.76; H140 1.73 7.92 14.25; Si160 1.71 9.48 16.14; H161 3.72 9.46 15.74; H162 2.01 10.91 16.40; H163 0.20 9.50 16.14; C164 2.13 8.16 17.39; H165 2.95 8.47 18.04; H166 1.27 7.89 18.00; H167 2.47 7.27 16.86", "the path's end": "Si86 1.53 9.81 13.01; N134 2.01 8.94 14.42; H137 5.42 9.49 17.03; H140 1.87 7.93 14.27; Si160 1.87 9.45 16.04; H161 5.63 10.02 17.50; H162 2.78 10.61 16.30; H163 0.50 9.95 16.39; C164 2.30 8.03 17.17; H165 3.31 7.67 16.96; H166 2.24 8.32 18.22; H167 1.61 7.20 17.01"}, "run_times": ["search for the step's paths with the learned potential PET-MAD and D3(BJ) (167 atoms): 7,036 s on 16 vCPUs (AMD EPYC).", "first guesses at the step's saddles with the learned potential PET-MAD and D3(BJ) (167 atoms): 647 s on 16 vCPUs (AMD EPYC).", "searches for saddles and their ends with a learned potential, and not DFT, 3 runs (167 atoms): 52 to 353 s each on one shared H100.", "relaxations with a learned potential, and not DFT, 2 runs (165 to 167 atoms): 28 to 53 s each on one shared H100.", "checks of the proposed structures with the learned potential PET-MAD and D3(BJ), 2 runs (167 atoms): 54 to 324 s each on 8 vCPUs (AMD EPYC).", "search for the lowest product with the learned potential PET-MAD and D3(BJ) (167 atoms): 687 s on 16 vCPUs (Intel Xeon).", "single points of a molecule or a capped cluster in HSE06-D3(BJ), ωB97M-V, r²SCAN+rVV10, in a triple-zeta basis, in PySCF, 7 runs (2 to 15 atoms): 9 to 105 s each on 8 vCPUs (AMD EPYC).", "CCSD(T) of a molecule or a capped cluster in a triple-zeta basis, with MP2 in a quadruple-zeta one, in PySCF, 7 runs (2 to 15 atoms): 6 to 92 s each on 8 vCPUs (AMD EPYC)."]}